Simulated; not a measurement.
{"property": "adsorption energy", "adsorbate": "SiH3(NMe2)", "adsorbate_name": "(dimethylamino)silane", "adsorbate_formula": "C2H9NSi", "surface": "bare tetragonal SrTiO₃(001), SrO-ended", "series": ["Adsorption of SiH3(NMe2) on bare TiO₂ and SrTiO₃, changing the form and face"], "definition": "The energy of the slab with one adsorbate, less those of the relaxed clean slab and the free adsorbate, so that a negative one means binding. It has no zero-point, thermal or spin–orbit term.", "method": "Plane-wave PAW DFT, with a dipole correction and Gaussian smearing of 0.01 eV, extrapolated to none. r²SCAN+rVV10 relaxed the slabs at a cutoff of 570 eV with a shifted 2×2 mesh. rev-vdW-DF2, RPBE-D3, HSE06-D3 and ωB97M-V are self-consistent single points on those structures, at 510 eV (570 for ωB97M-V). D3 is the dftd3 library's, with zero damping for RPBE and Becke–Johnson damping for HSE06. The free adsorbate is in a box, at Γ, relaxed from a conformer that the learned potential OrbMol chose. The DFT code's cutoffs are the middle of a smooth edge, and its single points have its search for lower electronic states. The slab's runs have no spin, and that with the adsorbate was tested for a magnetic state.", "slab": "The slab was cut from the bulk crystal, with 5 planes, of which the lowest 2 are held. Its back is bare and relaxed. Its cell has 24 Sr, 56 O and 16 Ti, and one adsorbate on one side, which is 0.83 per nm².", "search": "The learned potential PET-MAD with D3 and another learned potential proposed poses from 240 starts and 48 further moves. DFT took a few steps in 10 trials, and went on to relax 4. The search was for the whole molecule, and didn't look for its reactions, whose products may lie much lower. Starts were put in contact, so a barrier may lie between the gas and a structure here.", "known_errors": "Against 25 measured energies of small molecules on bare MgO, TiO₂ and ZnO, r²SCAN+rVV10 passed our check. It missed them by 0.12 eV on average (20% of their mean), always binding too strongly, and changes between like cases by 0.08 eV (23%). The other methods' errors in the energies were 9% in rev-vdW-DF2, 17% in RPBE-D3, 24% in HSE06-D3 and 19% in ωB97M-V. None of those adsorbates had Si, so this case counts as unchecked. In 76 adsorptions of molecules on silicon and, less often, its oxide and nitride, mostly weak ones, the mean differences from our values corrected to CCSD(T) were 8% (0.05 eV) for r²SCAN+rVV10, 10% for rev-vdW-DF2, 12% for ωB97M-V, 15% for RPBE-D3 and 17% for HSE06-D3. In 70 random cases, two searches that were at least as thorough as this one differed by over 0.05 eV in five (by up to 1.2 eV, or about 50%), and in a sixth only one of them found a minimum with the molecule whole. So a lower structure is missed in a few per cent or more. In 25 cases, 1.3 to 2 times the area moved the energy by 0.02 eV on average (1%), and 0.19 at most. In 27 cases on nine crystalline faces, a slab half as thick again moved it by 0.01 eV on average (1%) and 0.08 at most, but on rutile TiO₂(110) the thickness moved it by up to 0.3 eV (12%).", "notes": ["This slab is the plain cut of the crystal's low-temperature form, and leaves out any reconstruction of the real face."], "adsorption_energy_eV": {"r²SCAN+rVV10": -2.12, "rev-vdW-DF2": -1.82, "RPBE-D3": -1.95, "HSE06-D3": -2.42, "ωB97M-V": -2.15}, "agreement": "The 5 functionals agree on the sign. They span 0.60 eV, or 28% of r²SCAN+rVV10's value.", "log10_of_the_desorption_rate_per_s": {"about": "Only an estimate, which takes the binding energy for the barrier. Its prefactor of 1e16 per second is assumed, and could be off by two or three powers of ten. Each 0.1 eV of error in the energy is about another, and r²SCAN+rVV10 mostly binds too strongly, so the true rate is probably higher, and may lie outside the range. A reaction may come first.", "150 °C": {"r²SCAN+rVV10": -9, "range_over_the_functionals": [-13, -6]}, "300 °C": {"r²SCAN+rVV10": -3, "range_over_the_functionals": [-5, 0]}}, "in_r²SCAN+rVV10": {"geometry": {"about": "A bond here is a distance within 0.4 Å of the sum of two covalent radii, or 0.3 Å with H.", "binding": "Its Si is bonded to 1 O of the surface; its N is bonded to 1 Sr of the surface; 2 of its H are each bonded to 1 Sr of the surface.", "bonds_to_the_surface": {"adsorbate Si (which had bonds to 3 H and 1 N) to surface O (which had bonds to 4 Sr and 1 Ti)": {"ang": [1.66], "bond_index_ICOBI": [0.77]}, "adsorbate N (which had bonds to 2 C and 1 Si) to surface Sr (which had bonds to 8 O)": {"ang": [2.84], "bond_index_ICOBI": [0.06]}, "adsorbate H (which had bonds to 1 Si) to surface Sr (which had bonds to 8 O)": {"ang": [2.44, 2.45], "bond_index_ICOBI": [0.05, 0.05]}}, "height_of_its_lowest_Si_over_the_outermost_O_and_Sr_ang": 1.9, "its_most_changed_bonds_free_and_adsorbed_ang": {"Si–H": [[1.483, 1.586], [1.483, 1.586], [1.496, 1.551]], "Si–N": [[1.717, 1.804]]}, "angles_free_and_adsorbed_deg": {"at its bonded N": [[112.9, 120.3, 120.3], [109.1, 123.7, 123.8]]}, "largest_move_in_the_slab_but_for_H_ang": {"O": 0.18}, "shortest_distance_to_its_periodic_images_ang": 6.26}, "parts_of_the_energy_eV": {"straining_the_slab": 0.49, "straining_the_adsorbate": 2.49, "between_its_periodic_images_without_the_slab": 0.0, "joining_the_two_in_those_shapes": -5.1}, "rVV10's_term_within_the_whole_eV": -0.35, "bader_charges_e": {"net_on_the_adsorbate's_atoms": -0.02, "at_its_closest_bonds_before_and_after": {"adsorbate Si (which had bonds to 3 H and 1 N)": [2.9, 3.02], "surface O (which had bonds to 4 Sr and 1 Ti)": [-1.39, -1.61], "adsorbate N (which had bonds to 2 C and 1 Si)": [-1.54, -1.47], "adsorbate H (which had bonds to 1 Si)": [-0.7, -0.74]}}, "dipole_of_the_free_adsorbate_debye": 1.03, "shift_of_the_vacuum_level_on_adsorption_eV": 0.91, "structure": {"about": "In Å, from the slab's nearest atom, with z along the outward normal.", "cell_ang": [[11.005, 0.0, 0.0], [0.0, 11.005, 0.0], [0.0, 0.0, 29.0]], "adsorbate": ["Si -0.09 0.00 1.66", "H -0.14 1.58 1.81", "H -0.08 -1.58 1.82", "H 1.35 0.03 2.24", "C -2.39 -1.22 2.88", "N -1.76 -0.03 2.34", "C -2.45 1.15 2.85", "H -3.45 -1.28 2.57", "H -2.39 -1.22 3.98", "H -1.89 -2.12 2.53", "H -3.51 1.15 2.55", "H -2.43 1.19 3.95", "H -1.99 2.06 2.46"], "nearest_atoms_of_the_slab": ["O 0.00 0.00 0.00", "Sr -0.04 2.79 -0.31", "Sr -0.04 -2.79 -0.30", "Sr -2.86 0.00 -0.28", "O -2.86 2.81 -0.19", "Sr 2.74 0.00 -0.29", "O -2.86 -2.80 -0.19", "O -5.55 0.00 -0.17", "O 2.74 -2.79 -0.19", "O 2.74 2.79 -0.19", "Ti -0.05 0.00 -2.20", "Sr -5.55 -2.78 -0.36"]}}, "orbital_levels_from_the_vacuum_eV": {"about": "A thin slab's edges differ from a thick crystal's, and may be those of either face. An empty level within 1.2 eV of the vacuum is left out.", "r²SCAN+rVV10": {"clean_slab_over_the_whole_zone": {"highest_filled": -4.12, "lowest_empty": -1.72}, "free_adsorbate": {"highest_filled": -5.36}, "clean_slab_on_the_mesh": {"highest_filled": -4.13, "lowest_empty": -1.39}, "with_the_adsorbate_on_the_mesh": {"highest_filled": -5.02, "lowest_empty": -2.29, "shares_of_those_on_the_adsorbate": [0.0, 0.0]}}, "HSE06": {"clean_slab_over_the_whole_zone": {"highest_filled": -4.76, "lowest_empty": -1.23}, "free_adsorbate": {"highest_filled": -6.06}, "with_the_adsorbate_on_the_mesh": {"highest_filled": -5.67, "lowest_empty": -1.8, "shares_of_those_on_the_adsorbate": [0.56, 0.0]}}}, "runs_below": "They are those on the slab with its adsorbate, and any that ran out of memory. The references' had like inputs, and are left out with their warnings. The first steps were stopped after six on purpose, which the DFT code can call a failure.", "run_times": ["relaxations with a learned potential, and not DFT (109 atoms): 34 s on one shared H100.", "search for poses with the learned potential PET-MAD-S 1.6.0 and D3 (109 atoms): 1,381 s on 16 vCPUs (Intel Xeon).", "r²SCAN+rVV10 first steps from several poses in the DFT code, 3 runs (109 atoms): 494 to 989 s each on 8 vCPUs (Intel Xeon).", "r²SCAN+rVV10 relaxation, 4 runs (109 atoms): 83 to 466 s each on 8 vCPUs (AMD EPYC).", "r²SCAN+rVV10 single point (109 atoms): 417 s on 16 vCPUs (AMD EPYC).", "rev-vdW-DF2 and RPBE single points (109 atoms): 228 s on 8 vCPUs (Intel Xeon).", "run in the DFT code that needed more memory, 2 runs: 1,320 to 1,497 s each on 8 vCPUs (Intel Xeon).", "HSE06 single point (109 atoms): 2,007 s on 16 vCPUs (Intel Xeon).", "ωB97M-V single point (109 atoms): 4,083 s on 16 vCPUs (Intel Xeon)."]}